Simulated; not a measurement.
{"formula": "Ca2AlTaO6", "space_group": "P2_1/c", "property": "band gap under pressure", "method": {"name": "r²SCAN, from cells of slightly less and more volume with the shape and atoms relaxed, at 0 K", "program": "dft", "known_error": "In our tests of r²SCAN on nine mostly stiff crystals without moments, the gap's dE/d ln V was on average 1.0 eV from the measured one and its dE/dP 7 meV per GPa, though a soft crystal's error per GPa can be many times that."}, "notes": ["The slopes leave out spin–orbit coupling, which can change them.", "The remaining notes are on the crystal's structure and ground state.", "In a wide-gap oxide of Ti, V, Nb, Ta, Mo or W, the gap in r²SCAN is typically 0 to 15% below the measured edge of absorption, by our tests."], "structure": {"cell": {"a": 5.361, "b": 5.423, "c": 9.299, "beta": 125.07}, "sites": [["Ca", "4e", 0.2415, 0.0359, 0.749], ["Al", "2a", 0, 0, 0], ["Ta", "2d", 0.5, 0, 0.5], ["O", "4e", 0.1705, 0.2173, 0.4627], ["O", "4e", 0.2449, 0.709, 0.4621], ["O", "4e", 0.3172, 0.0163, 0.2452]], "relaxed_in": "r²SCAN", "starting_structure": "a calculated one from the Open Quantum Materials Database"}, "values": {"gap_slope_with_pressure_meV_per_GPa": 14.4, "gap_slope_with_log_volume_eV": -2.76, "least_direct_gap_slope_with_log_volume_eV": -2.97, "hydrostatic_bulk_modulus_GPa": 192}, "ground_state": {"method": "r²SCAN", "program": "dft", "energy_above_hull_meV_per_atom": 0, "band_gap_eV": 4.77, "band_gap_with_spin_orbit_eV": 4.68, "magnetic_order": "none"}, "notes_on_the_results": {"notes": ["With 2% less and more volume (steps of 0.02 in ln V), and the shape and atoms relaxed, the pressure changes by +4.00 and −3.68 GPa, which is a bulk modulus of 192 GPa. Each 1% of volume changes a by 0.32%, b by 0.34% and c by 0.34%, and the angles too.", "The r²SCAN gap changes by +55 meV when squeezed and by −56 meV when stretched, so dE/d ln V is −2.76 eV and dE/dP is 14.4 meV per GPa.", "The least direct gap changes by +59 meV when squeezed and by −60 meV when stretched, so its dE/d ln V is −2.97 eV and its dE/dP is 15.5 meV per GPa."]}, "run_times": {"this_property": ["r²SCAN relaxation in a fixed cell, 7 runs (20 atoms, 200 k-points): from 13 s (1 step) to 24 s (4 steps) on 16 vCPUs (AMD EPYC), summing to 2.2 min.", "r²SCAN single point with band energies, 3 runs (20 atoms): from 8 s (48 k-points, bands at 55 k-points) to 10 s (36 k-points, bands at 68 k-points) on 16 vCPUs (AMD EPYC), summing to 26 s.", "Together these used 43 vCPU-minutes."]}}